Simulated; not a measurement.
{"material": "amorphous Ta₀.₇Hf₀.₃O₂.₃₅ on GaN", "family": "amorphous insulators on GaN and silicon carbide", "design": {"channel": "GaN", "host": "Ta", "guest": "Hf", "share": 0.3, "nitrogen": 0}, "what": "one cell of amorphous Ta₀.₇Hf₀.₃O₂.₃₅", "formula": "Hf9Ta20O68", "method": "Quenched from the melt with the learned potential PET-MAD, which also gave the vibrations, and relaxed with its cell in r²SCAN (our DFT code). The gap with vibrations is from one snapshot, so its difference from the gap at rest is noisy. A gap is at Γ. It passes over one filled level for every 20 anions, and up to as many empty ones that are spread over fewer than ten atoms. The optical permittivity is from r²SCAN in VASP.", "check_against_measurements": {"summary": "Barriers for holes were compared with 18 photoemission values from three groups, mostly of simple oxides on GaN. A change of insulator within one group's values was 0.63 eV off, against 1.03 eV for predicting no change, but among the metal oxides alone it was hardly better than predicting no change. Barriers for electrons failed the same check (1.6 eV off, no better than no change), and oxynitrides, the interface's own dipole and the other properties are unchecked.", "properties": {"barrier for holes": {"bar": "missed, with an error in a change of 0.63 eV, where 0.5 was allowed and predicting no change gives 1.03", "least_change_taken_as_resolved": "0.65 eV"}}, "failed": {"barrier for electrons": "an error in a change of 1.63 eV, against a bar of 0.50 and 1.60 for predicting no change"}}, "known_limit": "Against 12 measured cases on GaN and SiC, ten of this method's conduction edges were within about 0.8 eV, as often high as low. MgO's was about 3 eV too low, and that of an oxide of Al and Ti 1.5 eV too high. So a change in the barrier for electrons between insulators was no better than predicting none.", "caveats": ["By our own rule, a cell is partly crystallised if its cations' strongest Bragg peak is over half a perfect crystal's. Glassy ones have 0.15 to 0.4 of it, and some lie between.", "The hybrid's gaps of these glasses can miss those of real films by about 2 eV either way. Silica's is 9.9 eV against a measured 8.9 (Afanas'ev and Stesmans, 2000), and MgO's barriers on GaN are 2.3 eV for holes and 0.1 for electrons, against a measured 1.2 and 2.8 (Supardan and colleagues, 2019)."], "quench_ps": 13.8, "partly_crystallised": false, "density_g_cm3": 6.694, "optical_permittivity_zz": 3.599, "gap_ev": {"r2scan": 4.034, "hse06": 5.089, "dielectric_dependent_pbe0": 6.117, "dielectric_dependent_pbe0_with_vibrations": 5.919}, "cations": {"Hf": {"anions_around": 6.111, "median_bond_angstrom": 2.103}, "Ta": {"anions_around": 5.35, "median_bond_angstrom": 1.95}}, "largest_force_left_ev_angstrom": 0.042, "structure_from_learned_potential": {"lattice_angstrom": [[11.63, 0.0, 0.0], [0.0, 11.63, 0.0], [0.0, 0.0, 11.63]], "sites_fractional": [["Hf", 0.8912, 0.5461, 0.784], ["O", 0.3963, 0.8261, 0.4257], ["O", 0.8538, 0.7322, 0.3134], ["O", 0.481, 0.359, 0.7149], ["Ta", 0.1823, 0.5369, 0.3757], ["Ta", 0.4972, 0.9164, 0.5272], ["Ta", 0.5682, 0.7182, 0.925], ["Ta", 0.157, 0.6709, 0.6787], ["O", 0.364, 0.8054, 0.1818], ["O", 0.5484, 0.7937, 0.6095], ["O", 0.2238, 0.3331, 0.648], ["Ta", 0.8617, 0.1213, 0.2479], ["O", 0.8153, 0.5829, 0.1496], ["O", 0.0583, 0.7816, 0.7278], ["O", 0.9799, 0.5621, 0.3836], ["Ta", 0.6412, 0.5659, 0.1996], ["Ta", 0.9481, 0.3689, 0.3325], ["O", 0.5277, 0.3022, 0.9536], ["Hf", 0.3677, 0.3909, 0.1819], ["O", 0.7524, 0.3296, 0.9597], ["O", 0.7148, 0.75, 0.4742], ["O", 0.796, 0.9493, 0.8823], ["O", 0.8119, 0.1082, 0.5511], ["O", 0.5735, 0.1982, 0.4768], ["O", 0.1781, 0.9578, 0.1066], ["Hf", 0.4226, 0.6991, 0.3007], ["O", 0.871, 0.7188, 0.8227], ["O", 0.0945, 0.0014, 0.5086], ["Ta", 0.516, 0.1848, 0.3166], ["Hf", 0.817, 0.6007, 0.4386], ["Hf", 0.6648, 0.2416, 0.0837], ["O", 0.5939, 0.1009, 0.0002], ["O", 0.2288, 0.4213, 0.2719], ["O", 0.8055, 0.8746, 0.6611], ["Hf", 0.8529, 0.4326, 0.0716], ["Hf", 0.9731, 0.6424, 0.2202], ["O", 0.6682, 0.4161, 0.143], ["Ta", 0.9133, 0.875, 0.8019], ["O", 0.8211, 0.9922, 0.3329], ["O", 0.6392, 0.7067, 0.7806], ["Ta", 0.3151, 0.9562, 0.1862], ["O", 0.7319, 0.4964, 0.795], ["O", 0.9895, 0.0557, 0.1786], ["O", 0.4762, 0.5394, 0.219], ["O", 0.6321, 0.6495, 0.0516], ["O", 0.408, 0.7223, 0.9446], ["Ta", 0.714, 0.7498, 0.6409], ["O", 0.9915, 0.4621, 0.192], ["O", 0.5878, 0.7275, 0.2735], ["O", 0.7893, 0.114, 0.0884], ["O", 0.5084, 0.5324, 0.8813], ["O", 0.8501, 0.898, 0.0895], ["Ta", 0.2308, 0.9143, 0.4814], ["O", 0.8165, 0.6212, 0.6138], ["Ta", 0.7069, 0.9719, 0.0307], ["Ta", 0.3565, 0.5665, 0.9133], ["O", 0.9243, 0.4191, 0.6536], ["O", 0.3086, 0.2702, 0.0657], ["O", 0.3246, 0.5169, 0.0591], ["O", 0.6036, 0.9524, 0.4165], ["O", 0.1522, 0.551, 0.5471], ["O", 0.3301, 0.5916, 0.4008], ["O", 0.081, 0.381, 0.4411], ["O", 0.0333, 0.7644, 0.118], ["O", 0.0739, 0.5376, 0.7354], ["Ta", 0.0137, 0.9171, 0.0809], ["O", 0.2194, 0.9361, 0.3258], ["Ta", 0.0737, 0.4034, 0.6082], ["Hf", 0.7161, 0.8537, 0.3169], ["O", 0.9712, 0.0152, 0.7097], ["Ta", 0.9753, 0.0938, 0.5758], ["O", 0.0207, 0.9199, 0.9216], ["Ta", 0.6626, 0.1468, 0.5983], ["O", 0.2745, 0.6483, 0.7825], ["O", 0.3871, 0.0315, 0.0596], ["O", 0.5728, 0.0242, 0.6428], ["Ta", 0.3386, 0.3121, 0.7573], ["O", 0.8647, 0.2946, 0.1925], ["O", 0.1451, 0.6531, 0.2768], ["O", 0.9456, 0.2021, 0.3712], ["O", 0.9342, 0.4907, 0.9379], ["O", 0.2021, 0.7717, 0.5472], ["O", 0.4306, 0.3165, 0.3354], ["O", 0.8295, 0.4118, 0.4199], ["O", 0.6746, 0.1816, 0.2624], ["O", 0.3481, 0.9946, 0.559], ["Hf", 0.6276, 0.3745, 0.829], ["O", 0.2878, 0.4226, 0.8543], ["O", 0.6497, 0.9262, 0.1743], ["Ta", 0.4209, 0.178, 0.9985], ["O", 0.4119, 0.0628, 0.2895], ["O", 0.4974, 0.2416, 0.1531], ["O", 0.6783, 0.247, 0.7184], ["O", 0.5968, 0.8703, 0.9535], ["O", 0.6827, 0.5466, 0.3529], ["O", 0.0355, 0.231, 0.6149], ["O", 0.3548, 0.1745, 0.844]]}, "structure_after_r2scan": {"lattice_angstrom": [[11.735, 0.299, -0.017], [0.299, 11.384, -0.042], [-0.017, -0.042, 11.731]], "sites_fractional": [["Hf", 0.8897, 0.5414, 0.7796], ["O", 0.398, 0.8278, 0.4317], ["O", 0.8538, 0.7301, 0.3144], ["O", 0.4793, 0.3615, 0.7187], ["Ta", 0.1806, 0.5415, 0.378], ["Ta", 0.4956, 0.9255, 0.5345], ["Ta", 0.5649, 0.7167, 0.9232], ["Ta", 0.1518, 0.6719, 0.678], ["O", 0.3687, 0.8039, 0.1868], ["O", 0.5551, 0.7987, 0.6085], ["O", 0.2233, 0.3279, 0.6582], ["Ta", 0.8622, 0.1131, 0.2495], ["O", 0.8128, 0.5843, 0.1493], ["O", 0.0437, 0.784, 0.716], ["O", 0.9805, 0.5488, 0.3775], ["Ta", 0.6458, 0.5682, 0.2021], ["Ta", 0.9592, 0.3631, 0.3333], ["O", 0.5323, 0.3015, 0.9557], ["Hf", 0.3671, 0.4003, 0.1852], ["O", 0.7531, 0.3267, 0.9629], ["O", 0.7234, 0.7508, 0.4818], ["O", 0.7964, 0.9654, 0.8792], ["O", 0.8044, 0.118, 0.5437], ["O", 0.5724, 0.2117, 0.4762], ["O", 0.1789, 0.9451, 0.1014], ["Hf", 0.4281, 0.7002, 0.3084], ["O", 0.8494, 0.7276, 0.7901], ["O", 0.0877, 0.9885, 0.5016], ["Ta", 0.517, 0.1875, 0.3172], ["Hf", 0.8187, 0.596, 0.4387], ["Hf", 0.6649, 0.2415, 0.0849], ["O", 0.5923, 0.0961, 0.0112], ["O", 0.2206, 0.4296, 0.2645], ["O", 0.7823, 0.8923, 0.6599], ["Hf", 0.8554, 0.4285, 0.0718], ["Hf", 0.9709, 0.6404, 0.2171], ["O", 0.6793, 0.4133, 0.1483], ["Ta", 0.9055, 0.8915, 0.785], ["O", 0.8243, 0.9879, 0.3423], ["O", 0.6273, 0.7021, 0.7774], ["Ta", 0.3116, 0.9577, 0.1856], ["O", 0.7333, 0.4942, 0.7959], ["O", 0.9845, 0.033, 0.1785], ["O", 0.4832, 0.5395, 0.2224], ["O", 0.6245, 0.6429, 0.0511], ["O", 0.4062, 0.7363, 0.9403], ["Ta", 0.7206, 0.748, 0.6519], ["O", 0.9917, 0.4578, 0.1879], ["O", 0.5905, 0.7294, 0.2804], ["O", 0.7913, 0.1082, 0.0915], ["O", 0.5033, 0.5351, 0.8829], ["O", 0.8575, 0.8827, 0.0742], ["Ta", 0.234, 0.9113, 0.4812], ["O", 0.8199, 0.6087, 0.6109], ["Ta", 0.7131, 0.9651, 0.0318], ["Ta", 0.3518, 0.5788, 0.9183], ["O", 0.9308, 0.4062, 0.6629], ["O", 0.3124, 0.2817, 0.0682], ["O", 0.3243, 0.5345, 0.0646], ["O", 0.5975, 0.9608, 0.4212], ["O", 0.1493, 0.5483, 0.5469], ["O", 0.3276, 0.5917, 0.3958], ["O", 0.091, 0.372, 0.4414], ["O", 0.0404, 0.7433, 0.1016], ["O", 0.0719, 0.5368, 0.7322], ["Ta", 0.0183, 0.9012, 0.068], ["O", 0.2273, 0.9514, 0.327], ["Ta", 0.078, 0.3978, 0.6081], ["Hf", 0.7161, 0.856, 0.3289], ["O", 0.9571, 0.018, 0.6899], ["Ta", 0.9701, 0.0988, 0.5508], ["O", 0.0171, 0.9131, 0.91], ["Ta", 0.6576, 0.1531, 0.5978], ["O", 0.2615, 0.6569, 0.7909], ["O", 0.3827, 0.0356, 0.0629], ["O", 0.5597, 0.0381, 0.6429], ["Ta", 0.3426, 0.3137, 0.7642], ["O", 0.8796, 0.285, 0.1983], ["O", 0.13, 0.6688, 0.2939], ["O", 0.9536, 0.1859, 0.378], ["O", 0.9268, 0.4926, 0.9383], ["O", 0.209, 0.7674, 0.5519], ["O", 0.4215, 0.3202, 0.3364], ["O", 0.8401, 0.4015, 0.4218], ["O", 0.6774, 0.1797, 0.2628], ["O", 0.3374, 0.9962, 0.5651], ["Hf", 0.6273, 0.3781, 0.8328], ["O", 0.2926, 0.4298, 0.8608], ["O", 0.6648, 0.918, 0.1767], ["Ta", 0.4253, 0.1805, 0.0039], ["O", 0.4179, 0.0671, 0.2852], ["O", 0.5005, 0.2517, 0.1565], ["O", 0.6786, 0.2513, 0.7192], ["O", 0.6074, 0.8668, 0.9534], ["O", 0.6879, 0.5429, 0.3547], ["O", 0.0434, 0.223, 0.6014], ["O", 0.363, 0.1747, 0.8513]]}, "run_times": ["r²SCAN and HSE06 on the channel's crystal in our DFT code (4 atoms): 11 s on 16 vCPUs (Intel Xeon).", "melt, quench and vibrations of the glass with PET-MAD, 6 runs (97 atoms): 1,628 to 2,008 s each on 4 vCPUs (AMD EPYC).", "r²SCAN relaxation of the glass in our DFT code, 6 runs (97 atoms): 129 to 604 s each on 16 vCPUs (AMD EPYC, Intel Xeon).", "levels of the glass in our DFT code, once with HSE06 and twice with dielectric-dependent PBE0, 6 runs (97 atoms): 219 to 440 s each on 16 vCPUs (AMD EPYC, Intel Xeon).", "melt and quench of the insulator on the channel with PET-MAD, 10 runs (281 atoms): 1,398 to 4,377 s each on 16 vCPUs (AMD EPYC).", "r²SCAN relaxation of the stack in our DFT code, 10 runs (371 atoms): 423 to 1,033 s each on 16 vCPUs (AMD EPYC, Intel Xeon)."]}